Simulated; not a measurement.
{"formula": "Ba2Sb3", "space_group": "Immm", "property": "Mössbauer parameters", "of": {"nucleus": "121Sb"}, "method": {"name": "r²SCAN+rVV10", "program": "dft", "known_error": "In our tests its isomer shifts missed 16 measured ones by 0.5 mm/s on average, and its quadrupole couplings missed 83 measured ones of various elements, three of them Sb's, by 10% in the median."}, "notes": ["The parameters are for atoms at rest. Velocities are for the γ ray of 37.13 keV. The coupling is eQVzz, for the ground level's tabulated quadrupole moment Q of −543 mb (Stone, IAEA, INDC(NDS)-0833, 2021). A site's number counts its element's sites in the structure's order.", "The isomer shift is against InSb, from the density at the nucleus by a straight line that is fitted to the measured shifts of 16 sites. In our tests that line put InSb itself at +0.47 mm/s, and not at zero. How well it ranks similar crystals hasn't been tested.", "Spin–orbit coupling is left out, which can move the gradients at and beside Sb. In our tests it moved some heavy elements' by next to nothing, and Bi's in Bi₂Se₃ by over half.", "Where the asymmetry is near 1, the signs and Vzz's axis say little."], "caution": "The crystal's structure or ground state is in some doubt; see the notes after the results.", "values": {"sites": {"Sb1": {"isomer_shift_mm_per_s": -2.45, "quadrupole_coupling_mm_per_s": 24.01, "Vzz_1e21_V_per_m2": -54.8, "asymmetry": 0.35, "Vzz_axis": "along c"}, "Sb2": {"isomer_shift_mm_per_s": -0.75, "quadrupole_coupling_mm_per_s": 15.61, "Vzz_1e21_V_per_m2": -35.6, "asymmetry": 0.9, "Vzz_axis": "along c"}}, "mean_isomer_shift_mm_per_s": -1.31}, "structure": {"cell": {"a": 4.636, "b": 7.645, "c": 10.079}, "sites": [["Ba", "4i", 0, 0, 0.275], ["Sb", "2b", 0, 0.5, 0.5], ["Sb", "4g", 0, 0.297, 0]], "relaxed_in": "r²SCAN+rVV10", "starting_structure": "a calculated one from the Alexandria database"}, "ground_state": {"method": "r²SCAN+rVV10", "program": "dft", "energy_above_hull_meV_per_atom": 39, "magnetic_order": "none"}, "notes_on_the_results": {"notes": ["By Löwdin's projections, Sb1's valence shell holds 1.72 s and 3.30 p electrons, of which the p orbital along the axis of Vzz holds 1.46 electrons, and the two across it 0.92 each on average; Sb2's valence shell holds 1.62 s and 3.57 p electrons, of which the p orbital along the axis of Vzz holds 1.43 electrons, and the two across it 1.07 each on average. These counts move charge from anions to cations, so they compare only between sites with like neighbours, and to about 0.03 electron. In our tests such counts followed large changes of a gradient, but not always those of about 10%. In a few test crystals an s electron was worth about −19 mm/s of shift, and a p electron +1.", "The remaining notes are on the crystal's structure and ground state.", "The crystal lies 39 meV per atom above another structure of this formula, one from the Materials Project in space group P2_1/c."]}, "run_times": {"this_property": ["r²SCAN+rVV10 single point with electric field gradients, 2 runs (5 atoms): 5 s (1,215 k-points) and 12 s (2,304 k-points) on 16 vCPUs (AMD EPYC).", "r²SCAN+rVV10 single point (5 atoms, 540 k-points): 23 s on 4 vCPUs (Intel Xeon).", "Together these used 6.1 vCPU-minutes."]}}